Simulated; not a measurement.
{"title": "On LiF(100), one Li atom takes 1 N₂H₄", "sort": "ligand addition", "process": "A model of a step in thermal atomic layer etching. Materials and reagents are varied systematically, so this pair needn't be a known or workable etch.", "surface": "LiF(100). The reacting atom is one of the top Li atoms, chosen for its low coordination. It starts with 5 F as neighbours, of which no F is terminal.", "notation": "Each energy is that of its equation's right side less the left, so it's negative where energy is released. What isn't in square brackets is a gas.", "series": [{"series": "On fluorides and fluorinated surfaces, a metal atom takes 1 N₂H₄", "what_changes": "the surface", "here": "LiF(100)"}, {"series": "On LiF(100), one Li atom takes 1 of a neutral base", "what_changes": "the ligand", "here": "N₂H₄"}, {"series": "On LiF(100), one Li atom takes one N₂H₄ after another", "what_changes": "their number", "here": 1}], "method": {"slab": "The slab was cut from the crystal, at r²SCAN+rVV10's lattice, as a stoichiometric and nonpolar one whose ending the learned potential PET-MAD chose. Both its sides were relaxed in r²SCAN+rVV10 before its lowest atoms were held. For this record DFT relaxed all but the 60 held atoms of the slab's 150 (Li₇₅F₇₅), in a periodic cell of 11.58 by 11.58 Å at 118° (1.18 nm²) that is 27.5 Å high.", "dft": "Plane-wave PAW DFT in our DFT code, with a cutoff of 570 eV (around which the plane waves fade out), the Γ point alone, Gaussian smearing of 0.02 eV and a dipole correction. Each gas is one molecule in a box, at the same cutoff. Structures were converged on r²SCAN+rVV10's own forces, to 0.03 eV/Å unless a doubt says otherwise, by our optimiser, in which a learned potential only chooses the next point. Each energy is then a single point with a search for lower electronic states, magnetic ones included. The values in HSE06-D3(BJ), rev-vdW-DF2, RPBE and ωB97M-V are such single points on r²SCAN+rVV10's structures, and not those methods' own minima or saddles. RPBE has no dispersion term, so can put a state that dispersion binds, as it does a large adsorbed molecule, far too high.", "search": "Each changed surface was searched with the potential PET-MAD-S 1.6, learned from r²SCAN without spin, with D3(BJ) added, in 192 to 480 relaxations from random starts, short hot dynamics, ligands placed anew and hops of anions. Only forms in which every ligand is whole and bonded to the reacting atom, and no other metal atom has moved by over 1.6 Å, were counted. Those counts include a deeper search, from new starts and with more moves of anions, for the surface without its Li atom and 1 F. The vacancy was also searched without the limit on moves, which gained 0.1 eV at most. Molecules' shapes and spins were searched with the learned potential OrbMol-v2. DFT relaxed the lowest one or few of each, and its own lowest is given. A lower form may exist.", "crystal": "The bulk crystal is LiF in the space group Fm-3m, relaxed in r²SCAN+rVV10, with a 9×9×9 mesh of k-points."}, "known_errors": ["This sort of step hasn't been checked against measurements on surfaces.", "A search with twice the effort and another seed led DFT to a form of one of the changed surfaces over 0.1 eV lower in 11 of 46 repeated cases (by up to 1.33 eV). Those repeats were made without any deeper search. On halides, slabs with 1.5 to 2.1 times the atoms changed 12 cases' energies by 0.076 eV on average (2.1% of their mean size), and by at most 0.22. VASP, on the same structures and where it found the same total moments, changed 26 cases' energies by 0.035 eV on average (1.3% of their mean size), and by at most 0.18. A finer k-mesh changed 24 cases' energies by 0.007 eV on average (0.2% of their mean size), and by at most 0.08.", "With two or more ligands on the atom, one search alone can miss a far lower form. ", "Molecules and crystals passed our check of the changes between like cases, against measured or tabulated enthalpies, which include the vibrations that these energies lack. r²SCAN+rVV10's mean errors, with their shares of the enthalpies' mean size, were 0.17 eV (5%) for 19 sublimations of halides, 0.10 eV (9%) for 13 gaseous dimers and adducts, 0.31 eV (33%) for 9 gas reactions that each exchange two to four F for Cl (half of it from InF₃ alone) and 0.33 eV (35%) for 4 reactions that form gaseous acetylacetonates. In the first two groups its values mostly lie above the enthalpies. On r²SCAN+rVV10's structures the four shares were 4, 8, 50 and 52% in HSE06-D3(BJ); 11, 10, 39 and 46% in rev-vdW-DF2; 43, 42, 41 and 53% in RPBE; 4, 5, 35 and 24% in ωB97M-V.", "Energies are electronic ones, extrapolated to no smearing, with no zero-point, thermal or entropy terms and no spin–orbit coupling. They hold for this slab and coverage, and the slab's size wasn't varied for this case.", "These are differences between minima. No barrier was calculated, nor any decomposition of the ligands, and each gas is the one written molecule, though some would condense or form larger ones."], "values": [{"quantity": "energy to take up the last ligand", "definition": "[the starting surface] + N₂H₄ → [the surface with 1 N₂H₄ on its Li atom]", "eV": {"r²SCAN+rVV10": -0.56, "HSE06-D3(BJ)": -0.56, "rev-vdW-DF2": -0.45, "RPBE": -0.03, "ωB97M-V": -0.52}, "agreement": "The 4 methods with dispersion agree on the sign, and span 0.11 eV, or 20% of r²SCAN+rVV10's value."}, {"quantity": "energy for the atom to leave with its ligands", "definition": "[the surface with 1 N₂H₄ on its Li atom] → [the surface without its Li atom and 1 F] + LiF(N₂H₄)", "eV": {"r²SCAN+rVV10": 3.69, "HSE06-D3(BJ)": 3.75, "rev-vdW-DF2": 3.25, "RPBE": 2.42, "ωB97M-V": 3.59}, "agreement": "The 4 methods with dispersion agree on the sign, and span 0.50 eV, or 14% of r²SCAN+rVV10's value. RPBE, without dispersion, has the same sign as r²SCAN+rVV10."}, {"quantity": "energy for the atom to leave as its plain halide", "definition": "[the starting surface] → [the surface without its Li atom and 1 F] + LiF", "eV": {"r²SCAN+rVV10": 4.18, "HSE06-D3(BJ)": 4.22, "rev-vdW-DF2": 3.79, "RPBE": 3.25, "ωB97M-V": 4.07}, "agreement": "The 4 methods with dispersion agree on the sign, and span 0.43 eV, or 10% of r²SCAN+rVV10's value. RPBE, without dispersion, has the same sign as r²SCAN+rVV10."}, {"quantity": "energy of the whole removal from this site", "definition": "[the starting surface] + N₂H₄ → [the surface without its Li atom and 1 F] + LiF(N₂H₄)", "eV": {"r²SCAN+rVV10": 3.13, "HSE06-D3(BJ)": 3.19, "rev-vdW-DF2": 2.8, "RPBE": 2.39, "ωB97M-V": 3.06}, "agreement": "The 4 methods with dispersion agree on the sign, and span 0.39 eV, or 12% of r²SCAN+rVV10's value. RPBE, without dispersion, has the same sign as r²SCAN+rVV10."}, {"quantity": "energy of the whole removal from the bulk crystal", "definition": "[one Li atom's share of the bulk crystal] + N₂H₄ → LiF(N₂H₄)", "eV": {"r²SCAN+rVV10": 1.97, "HSE06-D3(BJ)": 2.09, "rev-vdW-DF2": 1.74, "RPBE": 1.47, "ωB97M-V": 1.92}, "agreement": "The 4 methods with dispersion agree on the sign, and span 0.35 eV, or 18% of r²SCAN+rVV10's value. RPBE, without dispersion, has the same sign as r²SCAN+rVV10."}], "states": {"about": "All of these are r²SCAN+rVV10's, unless a key names another method. An atom's number is its place in the cell, and a bonded neighbour is any atom within about 1.3 times the sum of the covalent radii. A slab's gap and edges are those of the whole thin slab at its k-points, surface states and underside included, so they aren't the material's own. Where a molecule has no bound empty level, its LUMO is a state of its box. The dipole is the whole cell's, and is positive where its positive end is on top. Numbers differ from state to state. Positions are those of the reacting atom, its ligands and their bonded neighbours, or of the atoms around a vacancy, with the vacuum along +z.", "each": [{"state": "the starting surface", "formula": "Li₇₅F₇₅", "bonded_neighbours_Å": {"Li52": "F110 1.95, F129 1.99, F124 1.99, F122 1.99, F123 1.99"}, "bonds_that_tie_it_to_the_surface_Å": {"Li52": [1.95, 1.99, 1.99, 1.99, 1.99]}, "bader_charges_e": {"Li52": 0.92}, "gap_eV": {"r²SCAN+rVV10": 7.77, "HSE06-D3(BJ)": 8.75}, "band_edges_from_the_vacuum_eV": {"r²SCAN+rVV10": {"highest_filled": -8.18, "lowest_empty": -0.41}, "HSE06-D3(BJ)": {"highest_filled": -9.27, "lowest_empty": -0.53}}, "dipole_e_Å": -0.02, "positions_Å": "Li52 5.80 5.79 13.93; F110 5.79 5.79 11.98; F122 6.81 7.50 13.99; F123 4.77 4.09 13.99; F124 7.50 4.77 13.99; F129 4.09 6.81 13.99"}, {"state": "the surface with 1 N₂H₄ on its Li atom", "formula": "Li₇₅N₂H₄F₇₅", "other_starts_relaxed_by_dft_lie_higher_by_eV": [0.0, 0.04, 0.15], "bonded_neighbours_Å": {"Li52": "F122 1.99, F124 2.01, F129 2.03, F123 2.07, F110 2.12, N151 2.29"}, "bonds_that_tie_it_to_the_surface_Å": {"Li52": [1.99, 2.01, 2.03, 2.07, 2.12]}, "ligands'_bonds_to_metal_atoms_Å": ["N₂H₄: N151–Li52 2.29, N152–Li53 2.27"], "rise_from_its_starting_place_Å": 0.19, "bader_charges_e": {"Li52": 0.92, "N151": -0.72, "sum over the ligands": 0.01}, "gap_eV": {"r²SCAN+rVV10": 6.0, "HSE06-D3(BJ)": 6.65}, "band_edges_from_the_vacuum_eV": {"r²SCAN+rVV10": {"highest_filled": -6.32, "lowest_empty": -0.32}, "HSE06-D3(BJ)": {"highest_filled": -7.16, "lowest_empty": -0.52}}, "dipole_e_Å": 0.51, "positions_Å": "Li52 5.83 5.80 14.12; Li53 6.44 3.06 14.12; F110 5.79 5.79 12.00; F122 6.83 7.52 14.00; F123 4.70 4.07 13.96; F124 7.56 4.79 13.96; F129 4.08 6.81 14.02; N151 5.75 5.03 16.27; N152 6.52 3.81 16.26; H153 5.79 5.49 17.17; H154 4.79 4.76 16.09; H155 6.45 3.32 17.15; H156 7.48 4.08 16.11"}, {"state": "N₂H₄", "formula": "N₂H₄", "other_starts_relaxed_by_dft_lie_higher_by_eV": [0.12], "bader_charges_e": {"N1": -0.69}}, {"state": "the surface without its Li atom and 1 F", "formula": "Li₇₄F₇₄", "other_starts_relaxed_by_dft_lie_higher_by_eV": [0.29, 0.37], "bonded_neighbours_Å": {"F109": "Li59 1.89, Li22 1.92, Li50 1.93, Li53 1.93, Li51 1.97", "F123": "Li46 1.85, Li73 1.90, Li52 1.90, Li51 1.93", "F121": "Li57 1.85, Li74 1.89, Li73 1.93, Li50 1.95", "F122": "Li61 1.85, Li55 1.89, Li52 1.93, Li53 1.96", "Li59": "F92 1.85, F109 1.89, F112 1.97, F111 1.97, F113 2.01", "Li57": "F130 1.83, F121 1.85, F111 1.93, F126 1.95", "Li61": "F129 1.83, F122 1.85, F112 1.93, F127 1.94", "Li60": "F132 1.81, F127 1.90, F126 1.90, F113 1.91"}, "gap_eV": {"r²SCAN+rVV10": 7.39, "HSE06-D3(BJ)": 8.46}, "dipole_e_Å": -0.04, "positions_Å": "Li57 5.30 8.70 13.92; Li59 4.14 6.78 11.80; Li60 2.19 7.95 13.91; Li61 3.00 4.86 13.92; F109 5.76 5.81 11.91; F121 6.83 7.66 14.01; F122 4.63 3.99 14.01; F123 7.63 4.69 14.00"}, {"state": "LiF(N₂H₄)", "formula": "LiN₂H₄F", "bonded_neighbours_Å": {"Li1": "F2 1.62, N3 2.03, N4 2.55"}, "bader_charges_e": {"Li1": 0.91, "F2": -0.9, "N3": -0.79}, "homo_lumo_gap_eV": {"r²SCAN+rVV10": 5.49, "HSE06-D3(BJ)": 6.08}, "positions_Å": "Li1 8.16 7.84 6.30; F2 8.68 6.33 6.57; N3 7.82 8.69 8.11; N4 8.95 8.01 8.72; H5 7.90 9.67 8.34; H6 6.94 8.36 8.49; H7 8.73 7.79 9.68; H8 9.04 7.13 8.19"}, {"state": "LiF", "formula": "LiF", "bonded_neighbours_Å": {"Li1": "F2 1.57"}, "bader_charges_e": {"Li1": 0.93, "F2": -0.93}}]}, "run_times": ["r²SCAN+rVV10 relaxation in our DFT code, with the learned potential PET-MAD choosing the steps, 11 runs (148 to 156 atoms): 31 to 326 s each on 16 vCPUs (AMD EPYC, Intel Xeon).", "r²SCAN+rVV10 single point in our DFT code, with a search for lower electronic states, 11 runs (148 to 156 atoms): 37 to 114 s each on 16 vCPUs (AMD EPYC, AMD EPYC 9755, Intel Xeon 6975P-C).", "search for low forms with the learned potential PET-MAD and D3(BJ), 5 runs (148 to 156 atoms): 1,870 to 4,570 s each on 16 vCPUs (AMD EPYC, Intel Xeon).", "search for low forms with the learned potential PET-MAD and D3(BJ) (150 atoms): 2,398 s on 32 vCPUs (AMD EPYC).", "rev-vdW-DF2 single point in our DFT code, with a search for lower electronic states, 4 runs (148 to 156 atoms): 28 to 95 s each on 16 vCPUs (AMD EPYC, AMD EPYC 9755).", "RPBE single point in our DFT code, with a search for lower electronic states, 4 runs (148 to 156 atoms): 17 to 47 s each on 16 vCPUs (AMD EPYC, AMD EPYC 9755).", "HSE06-D3(BJ) single point in our DFT code, with a search for lower electronic states, 3 runs (148 to 150 atoms): 11 to 21 s each on one H200.", "ωB97M-V single point in our DFT code, with a search for lower electronic states, 3 runs (148 to 150 atoms): 18 to 25 s each on one H200.", "HSE06-D3(BJ) single point in our DFT code, with a search for lower electronic states (156 atoms): 13 s on one H100.", "ωB97M-V single point in our DFT code, with a search for lower electronic states (156 atoms): 21 s on one H100.", "search for a molecule's low forms with the learned potential OrbMol-v2, 3 runs (2 to 8 atoms): 13 to 24 s each on 8 vCPUs (AMD EPYC).", "r²SCAN+rVV10 relaxation of a molecule in our DFT code, with the learned potential OrbMol-v2 choosing the steps, 4 runs (2 to 8 atoms): 14 to 35 s each on 16 vCPUs (AMD EPYC, Intel Xeon).", "r²SCAN+rVV10 single point of a molecule in our DFT code, with a search for lower electronic states, 4 runs (2 to 8 atoms): 27 to 59 s each on 8 vCPUs (AMD EPYC, AMD EPYC 9755).", "rev-vdW-DF2 single point of a molecule in our DFT code, with a search for lower electronic states, 3 runs (2 to 8 atoms): 20 to 45 s each on 8 vCPUs (AMD EPYC).", "RPBE single point of a molecule in our DFT code, with a search for lower electronic states, 3 runs (2 to 8 atoms): 9 to 24 s each on 8 vCPUs (AMD EPYC).", "HSE06-D3(BJ) single point of a molecule in our DFT code, with a search for lower electronic states, 3 runs (2 to 8 atoms): 18 to 26 s each on 8 vCPUs (AMD EPYC).", "ωB97M-V single point of a molecule in our DFT code, with a search for lower electronic states, 3 runs (2 to 8 atoms): 49 to 77 s each on 8 vCPUs (AMD EPYC).", "r²SCAN+rVV10 single point of the bulk crystal in our DFT code, with a search for lower electronic states (2 atoms): 3 s on 16 vCPUs (AMD EPYC).", "rev-vdW-DF2 single point of the bulk crystal in our DFT code, with a search for lower electronic states (2 atoms): 4 s on 16 vCPUs (AMD EPYC).", "RPBE single point of the bulk crystal in our DFT code, with a search for lower electronic states (2 atoms): 3 s on 16 vCPUs (AMD EPYC).", "HSE06-D3(BJ) single point of the bulk crystal in our DFT code, with a search for lower electronic states (2 atoms): 16 s on 16 vCPUs (AMD EPYC).", "ωB97M-V single point of the bulk crystal in our DFT code, with a search for lower electronic states (2 atoms): 17 s on one H200."]}